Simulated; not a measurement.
{"formula": "BaHfN2", "space_group": "P4/nmm", "property": "self-trapping of a carrier as a small polaron", "of": {"carrier": "hole"}, "method": {"name": "r²SCAN supercell at one k-point, searched from several distortions in PBEsol, with the carrier's self-interaction avoided by taking its energy from an orbital of the distorted, neutral cell and its forces from a run with a twentieth of it", "program": "VASP 6.6.1, with our DFT code for the permittivities", "known_error": "In 34 cases in oxides and halides, of which only three were free holes, it agreed with measurement on whether a carrier traps itself."}, "notes": ["A starting distortion around a single atom was calculated for N, and for no other element.", "The values leave out spin–orbit coupling.", "The remaining notes are on the crystal's structure and ground state.", "The gap in r²SCAN is typically 20 to 30% too narrow, by our tests."], "structure": {"origin_choice": 2, "cell": {"a": 4.132, "c": 8.394}, "sites": [["Ba", "2c", 0.25, 0.25, 0.3486], ["Hf", "2c", 0.25, 0.25, 0.9145], ["N", "2a", 0.75, 0.25, 0], ["N", "2c", 0.25, 0.25, 0.679]], "relaxed_in": "r²SCAN", "starting_structure": "a calculated one from the Materials Project"}, "values": {"trapping_energy_eV": 0.0}, "ground_state": {"method": "r²SCAN", "program": "our DFT code", "energy_above_hull_meV_per_atom": 0, "magnetic_order": "none"}, "notes_on_the_results": {"notes": ["The supercell has 64 atoms, and its images lie 11.7 Å apart. In that cell, at one mean-value k-point, away from Γ, VASP relaxed two starting distortions with PBEsol, in which none bound the hole, and then the likeliest of them with r²SCAN. In r²SCAN, at that k-point, the undistorted cell's highest filled orbital is 81% on N, 11% on Ba and 8% on Hf, counting only what lies within spheres about the atoms.", "No self-trapped hole was found. From the likeliest starting structure it spread too far to count as localised in both functionals, even when the forces that it exerts on the atoms were artificially increased. So the trapping energy is given as 0. A large polaron, wider than the cell, isn't ruled out."]}, "run_times": {"this_property": ["Our DFT code, r²SCAN single point (8 atoms, 64 k-points): 10 s on 4 vCPUs (Intel Xeon Platinum 8488C).", "Our DFT code, r²SCAN DFPT Γ-point phonons, permittivity and Born charges with their ground state (8 atoms, 100 k-points, further k-points of its own for the field's response): 25 s on 16 vCPUs (AMD EPYC).", "pydefect, finite-size charge corrections, 3 runs: 2 s each on 4 vCPUs (Intel Xeon), summing to 6 s."]}}